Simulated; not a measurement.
{"subject": "Segregation of Hf to the coincidence interface of Mo(110) with Al-terminated α-Al2O3(0001)", "series": ["Guests at the coincidence interface of Mo(110) with Al-terminated α-Al2O3(0001), in which the guest changes", "Hf at the interfaces of Mo (bcc), in which the other material or the faces that meet changes"], "method": "Plane-wave PAW r²SCAN, at a cutoff of 540 eV, with no spin–orbit coupling, zero-point energy or entropy. The periodic cell has 150 sites and one guest for every 0.77 nm² of the interface, 8.2 Å from its images. Its size is fixed, and its second interface, whose atoms are held, is 13.8 Å away across the Mo. The learned potential PET-MAD proposed forms at the interface from 34 starts. r²SCAN relaxed 7 of those forms, mostly the likeliest to be lowest. The perfect crystal, in a cell of 128 sites, was searched likewise. The starts had the guest both on sites and in holes, and an atom that it replaces goes to the perfect crystal. A guest beside a vacancy wasn't tried, and a large one may lie lower there. Nor was it tried on the sites of the Al2O3 or inside that, where it may lie lower. Relaxations ran to 0.015 eV/Å, looser than the program's default, on 5 k-points with a Gaussian smearing of 0.25 eV. Each energy is a single point on 31 k-points, at a smearing of 0.15 eV, with a search for lower electronic states, extrapolated to no smearing. In those the program solves a few k-points and interpolates to the rest, which isn't its default, and the search's trials take a coarser mesh. The other cells' meshes are about as dense. The other methods are such single points on r²SCAN's lowest structures, scaled to their own volume of Mo: PBEsol (510 eV, lengths × 0.9932) and RPBE (510 eV, lengths × 1.008). Neighbours are an element's atoms up to 1.25 times as far as its nearest. A segregation energy is a form's energy less that of the guest's lowest form in the perfect crystal, so a negative one means that the interface binds it. Whether the guest would dissolve or precipitate isn't tested.", "known_errors": "In our tests on 6 cases at interfaces, twice the area moved the lowest segregation energy by 0.04 eV on average (8% of the mean size, and at most 0.11 eV), and the change in the work of separation by 0.07 eV on average (8% of the mean size, and at most 0.18 eV). Harder searches on other potentials found a form over 0.05 eV lower, in the bulk or at the interface, in none of 20 random cases, and on the faces in 4 of 20. None of those tests had a compound wire or SiO2. ", "lab_check": "Too few measurements could be compared to pass or fail our segregation energies at interfaces. Against the only one, a loosely measured enthalpy at Al's interface with Al₂O₃, r²SCAN bound the guest too weakly, by 57% of the measured size.", "clean_interface": {"method": "r²SCAN", "surface_cells_of_wire_and_partner": [11, 4], "angle_between_their_shortest_lattice_vectors_deg": 7.1, "wire_strain_percent": 0, "partner_principal_strains_percent": [2.4, -3.9], "wire_thickness_A": 13.8, "partner_thickness_A": 10.2, "wire_atoms_in_a_full_layer": 11, "wire_atoms_added_at_the_interface": 4, "wires_outer_layers": [{"atoms": 4, "spacing_from_the_partners_first_layer_A": 0.72}, {"atoms": 11, "spacing_from_the_partners_first_layer_A": 2.68}], "pairs_across_the_interface": {"Mo-Al": {"shortest_A": 2.71, "within_3.3_A": {"pairs_per_nm2": 31.1, "mean_A": 3.03}}, "Mo-O": {"shortest_A": 1.98, "within_2.64_A": {"pairs_per_nm2": 14.2, "mean_A": 2.2}}}, "work_of_separation_J_m2": 2.13, "parted_face": "The faces keep the interface's own arrangement or number of atoms, so they aren't both perfect.", "work_of_adhesion_against_a_perfect_face_J_m2": 1.45, "work_of_parting_one_layer_within_the_wire_J_m2": 5.92, "found_by": "learned potentials' searches over translations and the number of the wire's atoms, with the lowest forms relaxed in r²SCAN. The orientation and termination were chosen, and the interface was kept sharp.", "works_between_the_materials": "They're of this form in a slab with the oxide's far face bare, since a second interface raises them."}, "in_the_perfect_crystal": [{"form": "in place of Mo", "r²SCAN": {"site_without_the_guest": {"neighbours": "14 Mo at a mean 2.91 Å", "Voronoi_volume_A3": 15.6}, "guest_to_neighbours_A": {"Mo": [2.78, 2.78, 2.78, 2.78, 2.78, 2.78, 2.78, 2.78, 3.16, 3.16, 3.16, 3.16, 3.16, 3.16]}, "guest_Voronoi_volume_A3": 16.3, "largest_move_of_the_host_A": 0.05, "guest_Bader_charge_e": 1.18}}], "at_the_interface": [{"form": "in place of Mo, 0.4 Å from the plane, towards the Al2O3", "such_places_per_nm2": 1.3, "r²SCAN": {"site_without_the_guest": {"neighbours": "3 O at a mean 2.23 Å, 5 Mo at a mean 2.74 Å and 4 Al at a mean 3.03 Å", "Voronoi_volume_A3": 13.7}, "guest_off_that_site_A": 0.4, "guest_to_neighbours_A": {"O": [1.96, 1.99, 2.2]}, "guest_Voronoi_volume_A3": 14.0, "largest_move_of_the_host_A": 0.37, "guest_Bader_charge_e": 2.05}}, {"form": "in place of Mo, 0.3 Å from the plane, towards the Al2O3", "such_places_per_nm2": 1.3, "r²SCAN": {"site_without_the_guest": {"neighbours": "2 O at a mean 2.09 Å and 6 Mo at a mean 2.72 Å", "Voronoi_volume_A3": 13.6}, "guest_off_that_site_A": 0.58, "guest_to_neighbours_A": {"O": [1.94, 2.12, 2.22], "Mo": [2.65, 3.03, 3.04, 3.12, 3.22, 3.24]}, "guest_Voronoi_volume_A3": 15.1, "largest_move_of_the_host_A": 0.32, "guest_Bader_charge_e": 1.99, "segregation_energy_eV": -1.43}}, {"form": "in place of Mo, 0.4 Å from the plane, towards the Al2O3", "such_places_per_nm2": 1.3, "r²SCAN": {"site_without_the_guest": {"neighbours": "3 O at a mean 2.20 Å, 4 Mo at a mean 2.66 Å and 5 Al at a mean 3.08 Å", "Voronoi_volume_A3": 13.8}, "guest_off_that_site_A": 0.44, "guest_to_neighbours_A": {"O": [1.95, 2.29]}, "guest_Voronoi_volume_A3": 15.0, "largest_move_of_the_host_A": 0.87, "segregation_energy_eV": -1.31}}, {"form": "interstitial, 0.4 Å from the plane, towards the Al2O3", "such_places_per_nm2": 1.3, "r²SCAN": {"nearest_site_of_the_clean_cell_A": 2.08, "guest_to_neighbours_A": {"O": [2.08, 2.18, 2.3], "Mo": [2.66, 2.68, 2.75, 3.01], "Al": [2.67, 2.72, 2.86, 3.15]}, "guest_Voronoi_volume_A3": 14.3, "largest_move_of_the_host_A": 0.27, "guest_Bader_charge_e": 1.49, "segregation_energy_eV": -0.86}}, {"form": "interstitial, 0.4 Å from the plane, towards the Al2O3", "such_places_per_nm2": 1.3, "r²SCAN": {"guest_to_neighbours_A": {"O": [2.11, 2.15, 2.2], "Mo": [2.59, 2.73, 2.77, 2.84, 2.87, 3.02, 3.12], "Al": [2.71, 2.73, 3.24]}, "guest_Voronoi_volume_A3": 13.2, "largest_move_of_the_host_A": 0.65, "guest_Bader_charge_e": 1.67, "segregation_energy_eV": -0.46}}, {"form": "in place of Mo, 0.3 Å from the plane, towards the Al2O3 (the tightest site)", "such_places_per_nm2": 1.3, "r²SCAN": {"site_without_the_guest": {"neighbours": "3 O at a mean 2.22 Å, 6 Mo at a mean 2.71 Å and 4 Al at a mean 2.88 Å", "Voronoi_volume_A3": 12.4}, "guest_to_neighbours_A": {"O": [2.1, 2.12, 2.28], "Mo": [2.64, 2.73, 2.75, 2.85, 2.93, 3.11], "Al": [2.67, 2.83, 2.95, 3.06]}, "guest_Voronoi_volume_A3": 13.2, "largest_move_of_the_host_A": 0.22, "guest_Bader_charge_e": 1.57, "segregation_energy_eV": -0.41}}, {"form": "in place of Mo, 1.6 Å from the plane (the roomiest site)", "such_places_per_nm2": 1.3, "r²SCAN": {"site_without_the_guest": {"neighbours": "11 Mo at a mean 2.89 Å, 1 Al at a mean 3.18 Å and 4 O at a mean 4.09 Å", "Voronoi_volume_A3": 17.9}, "guest_to_neighbours_A": {"Mo": [2.75, 2.79, 2.79, 2.84, 2.87, 2.88, 2.95, 3.08, 3.2, 3.26, 3.32], "Al": [3.18], "O": [3.59, 3.87, 4.19, 4.21]}, "guest_Voronoi_volume_A3": 19.4, "largest_move_of_the_host_A": 0.2, "guest_Bader_charge_e": 1.13, "segregation_energy_eV": -0.16}}], "cohesion": {"method": "The cell is parted between its two materials by 13 Å of vacuum, with a dipole correction, and relaxed. The change in the work of separation is the guest's energy on the faces less that in its lowest form at the interface (Rice and Wang's measure), so a positive one strengthens it and a negative one embrittles it. This is ideal brittle parting, with no plasticity, and it matters only as far as the guest gathers there. r²SCAN relaxed 5 of the potential's forms on the faces. The two materials stay joined at the cell's second interface.", "lab_check": "This sort missed its lab check, of the sign of a guest's effect on adhesion. With the guest in the lowest form that counted on either face, r²SCAN (in some cases r²SCAN+rVV10) had the right sign in 12 of 13 cases where it lowers a measured adhesion, and in 6 of 11 where it raises one (3 of 11 before we found values on oxides' faces unsound, and stopped counting them). With the guest kept on the wire's face those were 9 of 13 and 9 of 11. Most of the measurements are loose, and a bare face can be far more reactive than a real one.", "with_the_guest_on_the_face_of_the_wire": {"form": "in place of Mo, 1.7 Å beneath the outermost plane of the face of Mo, which is only of adatoms, though open to the vacuum", "r²SCAN": {"site_without_the_guest": {"neighbours": "10 Mo at a mean 2.87 Å"}, "guest_off_that_site_A": 0.36, "guest_to_neighbours_A": {"Mo": [2.81, 2.81, 2.84, 2.84, 2.96, 2.96, 3.14, 3.14, 3.32, 3.32]}, "largest_move_of_the_host_A": 0.07, "guest_Bader_charge_e": 1.15, "change_in_work_function_eV": -0.02, "segregation_energy_eV": -0.8}, "at_this_coverage": {"r²SCAN": {"J_m2": 0.25, "percent_of_the_clean_work": 11.6}}}, "with_the_guest_on_the_face_of_the_other_material": "No value is given. In this cell a guest there can trade electrons with the wire, through the second interface, which it couldn't once they were parted. "}, "structure": {"about": "The lowest form at the interface, relaxed in r²SCAN, in Å, from the guest outwards. The interface is normal to z.", "cell": [[6.367, 5.145, 0.0], [-5.457, 7.718, 0.0], [0.177, 0.092, 24.071]], "atoms": "Hf 0.00 0.00 0.00; O -0.22 -1.71 0.94; O -0.48 1.59 1.09; O 1.79 0.48 1.19; O -2.34 -0.27 1.34; Mo 0.93 1.25 -2.45; Mo 2.88 0.00 -0.47; Mo -0.93 -1.41 -2.41; Al 0.98 1.82 2.12; Al 0.90 -2.85 -0.04; Al -1.27 -0.15 2.84; Al -1.59 2.73 0.28; Mo 1.81 -1.29 -2.34; Mo -1.77 1.19 -2.43; O 0.37 0.22 3.36; Al -3.03 -1.74 0.47; O 2.26 -2.64 1.16; Al -0.88 -2.96 2.15; O 1.64 3.35 1.21; O -2.99 2.48 1.29; Al 3.35 0.57 2.47; O -1.69 -1.77 3.42; O -2.42 -3.23 1.23; Al -3.51 1.00 2.12; O -2.16 1.22 3.47; O 0.16 -4.14 1.12; O 0.57 -2.72 3.35; O 0.13 2.88 3.35; O 4.21 -0.73 1.15; Mo -0.06 3.72 -2.44; Mo 3.73 -2.42 -0.43; O 2.82 -1.00 3.34; Mo -3.61 -1.32 -2.31; O -0.78 4.27 1.16; O 2.35 1.82 3.41; Mo 3.67 1.25 -2.43; Al 1.26 -1.18 4.26; Mo 0.02 -0.06 -4.60; Mo 0.04 -3.94 -2.44; Mo 0.90 4.60 -0.42; Al 3.65 -2.21 2.26; Al 1.63 -4.05 2.47; Al 1.01 1.59 4.79; Al 0.71 4.47 2.53; Mo -4.51 1.18 -2.33; Mo -2.74 3.79 -2.31; Al -1.45 2.75 4.29; O -5.11 0.75 1.26; O -4.09 -0.39 3.40; Mo -0.93 2.51 -4.61; Mo -2.72 -0.06 -4.60; Mo 2.76 -0.06 -4.61; Mo 0.94 -2.64 -4.59; Mo 4.69 -1.32 -2.44; Mo 1.83 2.51 -4.62; Mo -1.79 -2.61 -4.62; O -1.42 -4.30 3.35; Al -0.48 -5.62 0.32; Al -0.82 -2.91 4.78; Al -3.31 -1.81 4.32; O -0.14 -1.37 5.57; O -0.59 1.49 5.58; O -2.32 4.13 3.41; O 1.85 0.20 5.59; O -4.42 2.16 3.37; Al -3.54 0.98 4.78; O -2.68 -0.45 5.56; Mo -3.63 2.50 -4.62; O 2.12 -2.34 5.58; Mo 3.64 -2.64 -4.59; Al 3.75 -2.25 4.83; O 1.67 3.14 5.58; O -0.36 5.69 3.40; O -2.87 2.52 5.55; Al -1.17 -0.13 6.64; O -2.44 -3.03 5.59; Mo 0.96 5.08 -4.61; O -0.84 4.06 5.55; Mo 0.93 1.22 -6.82; Mo -0.90 -1.34 -6.81; Mo -0.88 -5.20 -4.62; O 0.05 -4.28 5.57; Al -0.55 -5.65 4.26; Al 1.30 -1.19 6.89; O 4.41 -0.70 5.55; Mo -1.80 1.22 -6.83; Mo 1.84 -1.35 -6.83; Al 3.40 0.55 6.63; Al -1.47 2.63 6.86; O -5.15 0.86 5.56; Mo 0.01 3.80 -6.83; O 0.30 0.02 7.81; Mo -3.62 -1.35 -6.83; Mo 3.65 1.23 -6.83; Al 1.58 -3.95 6.60; Al -3.28 -1.85 6.90; Mo 0.02 -3.92 -6.83; Al 0.64 4.39 6.62; O -2.03 1.12 7.66; O -1.75 -1.57 7.75; Mo -2.72 3.79 -6.83; Mo -4.52 1.23 -6.82; O 0.80 -2.69 7.79; O 0.03 2.95 7.76; O 2.82 -0.84 7.77; Mo 4.57 -1.35 -6.82; O 2.54 1.80 7.75; Al 0.92 1.57 8.31; O -4.26 -0.59 7.73; Al -0.84 -2.96 8.29; O -2.39 3.93 7.65; Al -0.53 -5.72 6.84; O -1.47 -4.47 7.72; Mo 0.02 -0.06 -9.06; Al -3.63 0.94 8.29; O -4.47 2.35 7.72; Al 3.68 -2.28 8.29; Mo -0.88 2.51 -9.05; Mo -2.71 -0.06 -9.05; Mo 0.93 -2.63 -9.04; Mo 2.74 -0.06 -9.05; O -0.17 5.65 7.67; Mo 1.84 2.51 -9.05; Mo -1.80 -2.64 -9.05; Mo -3.62 2.50 -9.06; Mo 3.66 -2.63 -9.05; Mo 0.92 5.08 -9.05; Mo -0.89 -5.21 -9.06; Mo 0.18 0.02 10.57; Mo 1.09 -2.57 10.54; Mo 2.93 -0.06 10.54; Mo -0.69 2.64 10.60; Mo -2.52 0.05 10.70; Mo 2.08 2.59 10.67; Mo -1.63 -2.50 10.79; Mo -0.86 -1.35 -11.26; Mo 0.94 1.22 -11.32; Mo -3.44 2.62 10.66; Mo -1.78 1.22 -11.31; Mo 1.81 -1.34 -11.30; Mo -0.76 -5.11 10.60; Mo 3.82 -2.57 10.87; Mo 1.07 5.16 10.58; Mo 0.04 3.78 -11.28; Mo -3.63 -1.33 -11.26; Mo 3.65 1.21 -11.27; Mo 0.02 -3.91 -11.30; Mo -2.74 3.77 -11.23; Mo 4.58 -1.32 -11.25; Mo -4.55 1.22 -11.32"}, "run_times": ["relaxations with the learned potential PET-MAD, which propose the guest's sites, 3 runs (128 to 150 atoms): 219 to 329 s each on 16 vCPUs (AMD EPYC).", "r²SCAN relaxation, 15 runs (128 to 151 atoms): 162 to 2,750 s each on 8 vCPUs (AMD EPYC, AMD EPYC 9755, Intel Xeon).", "r²SCAN single point, with a search for lower electronic states, in the DFT code, 2 runs (128 to 150 atoms): 38 to 55 s each on one H200.", "r²SCAN single point, with a search for lower electronic states, in the DFT code, 12 runs (128 to 151 atoms): 480 to 1,575 s each on 16 vCPUs (AMD EPYC, Intel Xeon).", "PBEsol stresses of the perfect crystal, for its lattice, in the DFT code (1 atoms): 5 s on 16 vCPUs (AMD EPYC).", "PBEsol single point, with a search for lower electronic states, in the DFT code, 2 runs (128 to 150 atoms): 283 to 467 s each on 16 vCPUs (AMD EPYC, Intel Xeon).", "PBEsol single point, with a search for lower electronic states, in the DFT code, 3 runs (128 to 150 atoms): 30 to 36 s each on one H200.", "RPBE stresses of the perfect crystal, for its lattice, in the DFT code (1 atoms): 4 s on 16 vCPUs (AMD EPYC).", "RPBE single point, with a search for lower electronic states, in the DFT code, 2 runs (128 to 150 atoms): 224 to 314 s each on 16 vCPUs (AMD EPYC).", "RPBE single point, with a search for lower electronic states, in the DFT code, 3 runs (128 to 150 atoms): 22 to 30 s each on one H200.", "r²SCAN relaxation (150 atoms): 20 s on one H200.", "r²SCAN relaxation, 7 runs (150 to 151 atoms): 262 to 733 s each on 16 vCPUs (AMD EPYC, AMD EPYC 9755, Intel Xeon).", "PBEsol single point, with a search for lower electronic states, in the DFT code, 2 runs (150 atoms): 31 to 38 s each on one H100.", "RPBE single point, with a search for lower electronic states, in the DFT code, 2 runs (150 atoms): 34 to 40 s each on one H100."]}